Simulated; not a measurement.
{"formula": "AcBeUN3", "space_group": "P2_1/m", "property": "magnetic ground state among collinear orders", "method": {"name": "r²SCAN", "program": "dft", "known_error": "On compounds of Ce, Yb and the actinides in our tests, it told rightly whether a magnet has a net moment or is an antiferromagnet in 29 of 41, and gave moments to 30 of 43 that have no magnetic order."}, "notes": ["The moments are spins alone, and a site's is that within a sphere whose radius is about 0.4 of its atom's shortest bond.", "A label such as N1 counts that element's sites, in the structure's order.", "The values with spin–orbit coupling rest on a further run, with no atom moved and the spins started along c. All the others leave it out. A small change in an actinide's spin doesn't show that the coupling matters little.", "A partly filled 5f shell has several states in r²SCAN, and a calculation can end in one that is up to 0.1 eV per atom above the lowest, with another gap and another ranking of the magnetic orders. In our tests, r²SCAN's volumes for metals with moments on uranium ran from 4% too small to 7% too large. In our tests against measurement, r²SCAN bound U₂N₃ too strongly, by 0.12 to 0.15 eV per atom, though it had UN's formation energy right.", "The moments on uranium are the spins alone, without the orbital moment, which opposes the spin and is usually as large or larger. The real moments on uranium, and their order, may be quite different, and in many such metals they vanish.", "DFT can miss strong correlation in the 5f bands of uranium, so the real states at the Fermi level may be quite different.", "r²SCAN can give a metal moments that are too large, or that the real one lacks, and can choose the wrong order."], "caution": "Some of these results are doubtful; see the notes after them.", "structure": {"cell": {"a": 7.183, "b": 3.481, "c": 7.471, "beta": 103.67}, "sites": [["Be", "2e", 0.103, 0.25, 0.0687], ["Ac", "2e", 0.7241, 0.25, 0.1845], ["U", "2e", 0.6784, 0.25, 0.6646], ["N", "2e", 0.3455, 0.25, 0.123], ["N", "2e", 0.3618, 0.25, 0.5652], ["N", "2e", 0.9778, 0.25, 0.8488]], "relaxed_in": "r²SCAN", "starting_structure": "a calculated one from the Alexandria database"}, "values": {"magnetic_order": "antiferromagnetic", "kind_of_order_is_decided_in_this_method": false, "net_moment_μB_per_formula_unit": 0.0, "site_moments_μB": {"U": [1.35, -1.35], "N1": [0.04, -0.04], "N2": [0.09, -0.09]}, "with_spin_orbit": {"sizes_of_spin_moments_μB": {"U": 1.21}}, "without_it_on_the_same_k_points": {"sizes_of_spin_moments_μB": {"U": 1.34}}, "list_of_orders": [{"order": "the ground state's order (spins opposed in none of the U–U pairs at 3.48 Å, none at 3.56 Å, none at 5.98 Å and all at 6.21 Å)", "energy_meV_per_magnetic_atom": -4.3}, {"order": "parallel spins", "energy_meV_per_magnetic_atom": 0}, {"order": "spins opposed in none of the U–U pairs at 3.48 Å, none at 3.56 Å, all at 5.98 Å and none at 6.21 Å", "energy_meV_per_magnetic_atom": 2.9}, {"order": "spins opposed in none of the U–U pairs at 3.48 Å, all at 3.56 Å, all at 5.98 Å and none at 6.21 Å", "energy_meV_per_magnetic_atom": 3.8}, {"order": "spins opposed in all of the U–U pairs at 3.48 Å, half at 3.56 Å, half at 5.98 Å and half at 6.21 Å", "energy_meV_per_magnetic_atom": 124}]}, "ground_state": {"method": "r²SCAN", "program": "dft", "energy_above_hull_meV_per_atom": 32}, "notes_on_the_results": {"notes": ["By their coarse meshes of k-points, the list's energies can be several meV off.", "The magnetic order is undecided, since the lowest states are too close to rank with confidence. One of them has a net moment of 1.8 μB per formula unit, and the values are for another. Spins are parallel out to 6.07 Å, and opposed in all of the U–U pairs at 6.21 Å and in all at 6.39 Å. The spins form (001) layers 2.4 to 4.9 Å apart, two up and two down.", "This is the lowest state found from 14 collinear starts. The list's distances and energies, per U, are from rougher runs with fewer k-points, on the structure relaxed from parallel spins. With the full k-points, and relaxed only where that promised a gain, this state lies 3.3 meV per U below parallel spins. Relaxing this order promised next to no gain, so its structure is the one to which the parallel start relaxed. The list leaves out further states, from +5.6 up."]}}